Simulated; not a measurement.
{"formula": "RbCrF5", "space_group": "Pmc2_1", "property": "magnetic ground state among collinear orders", "method": {"name": "r²SCAN+U (U = 1 eV on Cr)", "program": "dft", "known_error": "On oxides and halides with a U in our tests, it told rightly whether a magnet has a net moment or is an antiferromagnet in 158 of 184, missed measured ordered moments by 0.3 μB on average, and gave an order to 10 of 11 that really have none. Its competing phases and elements may have used one too. Put on one zero, their energies agreed within 0.13 meV per atom in nine of ten, but about one magnetic run in fifty ended in another state."}, "notes": ["The moments are spins alone, and a site's is that within a sphere whose radius is about 0.4 of its atom's shortest bond.", "A label such as Cr1 counts that element's sites, in the structure's order.", "In our tests on five chlorides and bromides, the gap in r²SCAN with a U was up to 1.5 eV too narrow. We have tested no fluoride, whose gap may be several eV too narrow."], "caution": "Some of these results are doubtful; see the notes after them.", "values": {"magnetic_order": "antiferromagnetic", "kind_of_order_is_decided_in_this_method": true, "net_moment_μB_per_formula_unit": 0.0, "site_moments_μB": {"Cr1": [1.59, -1.59], "Cr2": [1.59, -1.59]}, "list_of_orders": [{"order": "spins opposed in all of the Cr1–Cr2 pairs at 3.76 Å, none of the Cr1–Cr1 pairs at 5.14 Å and all of the Cr2–Cr2 pairs at 5.30 Å", "energy_meV_per_magnetic_atom": -3.6}, {"order": "the ground state's order (spins opposed in all of the Cr1–Cr2 pairs at 3.76 Å, all of the Cr1–Cr1 pairs at 5.14 Å and all of the Cr2–Cr2 pairs at 5.30 Å)", "energy_meV_per_magnetic_atom": -3.5}, {"order": "spins opposed in all of the Cr1–Cr2 pairs at 3.76 Å, none of the Cr1–Cr1 pairs at 5.14 Å and none of the Cr2–Cr2 pairs at 5.30 Å", "energy_meV_per_magnetic_atom": -3.5}, {"order": "parallel spins", "energy_meV_per_magnetic_atom": 0}]}, "structure": {"cell": {"a": 5.605, "b": 7.697, "c": 9.975}, "sites": [["Rb", "2a", 0, 0.122, 0], ["Rb", "2b", 0.5, 0.3772, 0.3492], ["Cr", "2a", 0, 0.4188, 0.6496], ["Cr", "2b", 0.5, 0.1167, 0.7451], ["F", "2a", 0, 0.2388, 0.5401], ["F", "2a", 0, 0.4425, 0.293], ["F", "2b", 0.5, 0.1516, 0.5705], ["F", "2b", 0.5, 0.154, 0.9212], ["F", "4c", 0.2275, 0.4601, 0.0672], ["F", "4c", 0.248, 0.295, 0.7509], ["F", "4c", 0.274, 0.0462, 0.2488]], "relaxed_in": "r²SCAN+U (U = 1 eV on Cr)", "starting_structure": "a calculated one from the Materials Project"}, "ground_state": {"method": "r²SCAN+U", "program": "dft", "energy_above_hull_meV_per_atom": 0}, "notes_on_the_results": {"notes": ["By their coarse meshes of k-points, the list's energies can be several meV off.", "Spins are opposed in all of the Cr1–Cr2 pairs at 3.76 Å and in all of the Cr1–Cr1 pairs at 5.14 Å. The spins form alternating (101) layers, 2.4 Å apart. The pairs that F bridges at over 140° are Cr–F–Cr at 3.76 Å (146°), all opposed.", "This is the lowest state found from 16 collinear starts. The list's distances and energies, per Cr, are from rougher runs with fewer k-points, on the structure relaxed from parallel spins. With the full k-points, and relaxed only where that promised a gain, this state lies 3.5 meV per Cr below parallel spins. Relaxing this order promised next to no gain, so its structure is the one to which the parallel start relaxed. The list leaves out further states, from −3.5 up.", "The electrons with a U may settle in several states, and this is the lowest that a search found in this cell."]}}